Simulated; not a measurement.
{"formula": "SiB3", "space_group": "Imma", "property": "point defect", "of": {"defect": "In on Si's site", "site": ["Si", "8h", 0, 0.1545, 0.0025]}, "method": {"name": "DD-RSH-CAM supercell at one k-point, with the atoms held where r²SCAN left them after a search in PBEsol, and corrected for its size", "program": "VASP 6.6.1, with our DFT code for the band gap and the permittivities, our DFT code for the step to the valence-band top, and pydefect 0.10.1 for the correction", "known_error": "Four deep acceptors' levels were 0.4 to 1.2 eV deeper than measured. Any check of this hybrid's levels against measurement, here or in the notes, used r²SCAN's step from the supercell's highest filled level to the valence-band top. None was repeated with the hybrid's own step, which is used here. That step is calculated in our DFT code, and is taken to be the same in VASP."}, "notes": ["Only the nearest neighbours are listed, so longer bonds may be left out.", "The remaining notes are on the crystal's structure and ground state.", "The gap in r²SCAN is typically 20 to 30% too narrow, by our tests."], "structure": {"cell": {"a": 8.363, "b": 12.555, "c": 6.205}, "sites": [["Si", "8h", 0, 0.1545, 0.0025], ["Si", "8i", 0.2315, 0.25, 0.5637], ["B", "8h", 0, 0.0691, 0.7286], ["B", "8h", 0, 0.0744, 0.2764], ["B", "16j", 0.1107, 0.1126, 0.5027], ["B", "16j", 0.1749, 0.0016, 0.3447]], "relaxed_in": "r²SCAN", "starting_structure": "a calculated one from the Materials Project"}, "values": {"host_band_gap_eV": 2.14, "stable_charges": [1, 0, -1], "transition_levels": [{"charges": "+1/0", "above_valence_band_eV": 0.62, "below_conduction_band_eV": 1.52}, {"charges": "0/-1", "above_valence_band_eV": 1.34, "below_conduction_band_eV": 0.8}]}, "ground_state": {"method": "r²SCAN", "program": "our DFT code", "energy_above_hull_meV_per_atom": 0, "magnetic_order": "none"}, "notes_on_the_results": {"notes": ["Charges from +1 to −1 were calculated, in a supercell of 128 atoms whose images lie 10.4 Å apart. There, at one mean-value k-point, away from Γ, VASP relaxed seven defect structures with PBEsol, and then, with r²SCAN, the best at each charge that the defect held. A relaxation stops, often at its first step in the second functional, once it is predicted to gain under 4 meV more in the first or 8 meV in the second, and that gain is counted. One that runs out of steps may have up to 50 meV left. The size correction (after Kumagai and Oba) uses a static permittivity of 8.9 to 15.3 by axis. Of two sites it is on the one that is lowest at a charge of −1, by 0.19 eV in PBEsol. Its other charges were started only there, and on another site its levels may differ.", "VASP then ran DD-RSH-CAM on three of the defect's structures and on the perfect cell, with the atoms held. Those are the states that were stable in r²SCAN or might become so, and the hybrid hasn't tested any other charge. The valence-band top is the perfect cell's highest level, moved by DD-RSH-CAM's own step from its k-point to the true top, and the gap of 2.1 eV is DD-RSH-CAM's by our DFT code. The step from the perfect cell's highest filled level to the valence-band top is 0.16 eV, by two DD-RSH-CAM runs in our DFT code on r²SCAN's structures: the perfect supercell at its one k-point, and the crystal's own cell on a k-mesh. Having only one k-point shifts that level, usually downwards through the exact exchange, and counting the step from it cancels that error. DD-RSH-CAM's share of exact exchange falls from 100% at short range to 10% at long range, which is the inverse of the crystal's electronic permittivity, and is half way between at 0.3 Å.", "As the Fermi level rises through the gap, the defect's charge goes from +1 to 0, then −1. (+1/0) lies 0.62 eV above the valence-band top and 1.52 eV below the conduction-band bottom. (0/−1) lies 1.34 eV above the valence-band top and 0.80 eV below the conduction-band bottom.", "Counting from the valence-band top, the study from r²SCAN's energies, in HSE06's gap of 2.2 eV, has (+1/0) at 0.79 eV; (0/−1) at 1.49 eV. That puts (+1/0) 1.39 eV and (0/−1) 0.69 eV below HSE06's conduction-band bottom.", "At a charge of −1, it has 2 B at 2.07 to 2.11 Å and 1 Si at 2.52 Å, where Si had 2 B at 1.98 to 2.01 Å and 1 Si at 2.40 Å. At a charge of 0, with one unpaired electron and 65% of the atoms' spin on one In and two B, it has 2 B at 2.12 to 2.17 Å and 1 Si at 2.49 Å, where Si had 2 B at 1.98 to 2.01 Å and 1 Si at 2.40 Å. At a charge of +1, it has 2 B at 2.19 to 2.24 Å and 3 Si at 2.48 to 2.65 Å, where Si had 2 B at 1.98 to 2.01 Å and 3 Si at 2.40 to 2.58 Å."]}, "run_times": {"this_property": ["Our DFT code, r²SCAN DFPT permittivity and Born charges with their ground state (32 atoms, 72 k-points, further k-points of its own for the field's response): 34 s on 16 vCPUs (AMD EPYC).", "Our DFT code, RPA@r²SCAN dielectric matrix at one q-point with its ground state (32 atoms, 3 k-points, 1,359 empty bands, 150 eV screening cutoff): 36 s on 16 vCPUs (AMD EPYC).", "Our DFT code, DD-RSH-CAM single point (32 atoms, 36 k-points): 47 s on 16 vCPUs (AMD EPYC).", "Our DFT code, DD-RSH-CAM's screened stand-in single point with band energies (32 atoms, 36 k-points, bands at 2 k-points): 80 s on 16 vCPUs (AMD EPYC).", "Our DFT code, r²SCAN single point (32 atoms, 32 k-points): 9 s on 4 vCPUs (AMD EPYC).", "Our DFT code, HSE06 single point with band energies (32 atoms, 36 k-points, bands at 2 k-points): 71 s on 16 vCPUs (AMD EPYC).", "Our DFT code, r²SCAN single point with band energies (32 atoms, 75 k-points, bands at 4 k-points): 5 s on 16 vCPUs (AMD EPYC).", "Our DFT code, r²SCAN DFPT Γ-point phonons, permittivity and Born charges with their ground state (32 atoms, 72 k-points, further k-points of its own for the field's response): 85 s on 16 vCPUs (AMD EPYC).", "pydefect, finite-size charge corrections, 9 runs: 2 to 3 s each on 4 vCPUs, summing to 22 s.", "Our DFT code, DD-RSH-CAM single point of the perfect supercell for the step to the valence-band top (128 atoms, 1 k-point): 22 s on 16 vCPUs (Intel Xeon).", "Our DFT code, DD-RSH-CAM single point with band edges for the step to the valence-band top (32 atoms, 80 k-points): 41 s on 16 vCPUs (Intel Xeon).", "Its runs, timed or not, include those on the perfect crystal, and the semilocal search for the defect's structures."]}}